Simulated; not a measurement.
{"material": "amorphous SiO₂/largely crystalline HfO₂ with an oxide layer of 50% B and 50% Sc, at 10.9×10¹⁴ cations/cm²", "family": "thinner and thicker dipole layers between amorphous silica and largely crystalline hafnia", "design": {"dopant": "Sc", "codopant": "B", "share": 50, "cations": 12}, "added_cations_1e14_per_cm2": {"B": 5.44, "Sc": 5.44}, "method": "Learned potentials made this structure. NEP89 quenched the two films, and PET-MAD relaxed them, and then, with every mass set to 25 u, melted the middle of the stack at 5000 K, held it at 3200 K for 4.5 ps, cooled it to 1400 K in 9 ps and then to 100 K, and relaxed it. r²SCAN at 500 eV (PAW, Γ point, dipole correction) then relaxed it for up to 12 steps, towards 0.12 eV/Å. Atoms tagged 0 stayed where the potentials put them, and those tagged 2 moved as one body. The undoped stacks' and crystalline oxides' values were calculated beforehand in the DFT code, with the same PAW files. A threshold shift is the vacuum step of a blank, which is the same stack with a layer of HfO₂, less this stack's. The blank's layer has as many cations as this one. What HSE06 adds to the blank is taken from a blank with eight. No cell was tested for whether bonds still join the silica to the hafnia.", "check_against_measurements": "At this dose the method failed its check. With La, Al and Y, mean shifts from the blank were 0.37 V off, where predicting no shift gives 0.29, though the three came out in the measured order. From the stack with no layer, which wasn't the check's zero, they were 0.20 V off. The measured values were interpolated or scaled from other doses, and the other elements and quantities are unchecked at this one. No measured shift was compared for B. Measured with Sc alone, in other stacks: −0.05 V for a whole film of its oxide, with fixed charge taken out (Adachi et al., ECS Transactions 11(4), 157, 2007).", "limits": "There is no silicon channel, gate metal or fixed charge, and the layer was put at the interface by hand. The potentials have no explicit long-range electrostatics. PET-MAD's energies favour large dipoles more than r²SCAN's do, so it probably exaggerates differences between layers. The slab's free faces can set its gap. The melt's height is fixed by an assumed volume for each oxide, which the added thickness mostly repeats.", "note": "This is one small glass. Its step scatters from glass to glass by 0.6 to 1.2 V, depending on the layer, so only the mean of many is a prediction. A state's shares are as the DFT code divides it among the atoms, and another division would give other shares.", "zero_of_the_shifts": "The blank only adds HfO₂ to HfO₂, which should shift nothing, yet its vacuum step lies 0.41 ± 0.05 V from that of the stack with no layer, for an unknown cause. So the zero of these shifts is unsure by about that much, and those from the blank were mostly more negative than the measured ones. This layer's mean shift is negative from the blank and positive from the stack with no layer, so the calculation doesn't show which way it moves a threshold.", "threshold_shift_of_all_cells_V": {"mean": -0.246, "standard_error": 0.081, "cells": 127, "mean_from_the_stack_with_no_layer": 0.161}, "r2SCAN": {"vacuum_step_hafnia_less_silica_eV": -1.179, "slab_gap_eV": 4.178, "highest_filled_state_shares": {"Si": 0.03, "O": 0.95, "Hf": 0.01, "Sc": 0.01, "B": 0.0}, "lowest_empty_state_shares": {"Si": 0.0, "O": 0.23, "Hf": 0.14, "Sc": 0.61, "B": 0.02}, "threshold_shift_V": -0.583, "largest_force_left_eV_per_angstrom": 0.425, "dopants": {"B": {"effective_coordination_number": 2.96, "oxygen_bond_angstrom": 1.37, "share_of_its_oxygens_on_Si": 0.22, "share_of_its_oxygens_on_Hf": 0.56}, "Sc": {"effective_coordination_number": 4.11, "oxygen_bond_angstrom": 2.027, "share_of_its_oxygens_on_Si": 0.36, "share_of_its_oxygens_on_Hf": 0.45}}, "Si_O_Si_bridges": 42, "oxygens_on_one_Si": 12, "O_O_bonds": 0}, "structure_from_the_learned_potentials": {"cell_angstrom": [10.5, 10.5, 30.0], "elements": "Si O O Si O O O O O O O O O O Si O O O O Si O Si O Si O O O Si O O Si O Si Si O O O O O Si O O Si Si Si Si Si O O O O O O Si Si O O O Si Si Si Si O O O O O O Si Si O O O O Hf O O Hf Hf O O Hf O O O O O Hf Hf O O Hf Hf O O Hf O O O O O Hf O O O Hf Hf Hf O O Hf O O O Hf O O O O O O O O Hf O Hf Hf Hf Hf O O O O O O O O Hf Hf Hf Hf O O O O Sc B O O O O Sc O O Sc Sc O O B B O O B O O B Sc O O O O O B Sc", "tags": "100111110011010010000000101011011001100100010100000110010011110011111001221221222221111112221121211121212221121212221122112211212111221212221111111111111111111111111111111111", "positions_angstrom": [[5.614, 5.306, 10.071], [6.033, 1.217, 6.496], [3.886, 8.082, 8.812], [4.286, 4.08, 12.256], [0.671, 9.366, 13.23], [9.893, 6.995, 11.555], [0.137, 0.698, 9.089], [6.949, 4.499, 10.537], [4.447, 2.524, 8.222], [1.002, 2.716, 5.459], [3.173, 0.492, 12.136], [7.996, 2.446, 11.837], [8.086, 0.843, 8.181], [1.418, 7.774, 9.909], [3.244, 1.565, 8.752], [6.092, 9.52, 8.028], [1.764, 5.978, 11.753], [9.304, 9.105, 8.23], [6.905, 5.936, 6.224], [1.547, 9.244, 6.063], [5.449, 5.414, 8.475], [9.769, 4.477, 8.691], [0.288, 3.91, 7.591], [2.596, 6.413, 6.186], [4.758, 6.812, 16.801], [10.462, 9.365, 5.783], [8.684, 0.13, 10.643], [6.982, 0.121, 7.198], [6.743, 4.242, 18.408], [4.324, 4.499, 10.69], [2.14, 1.703, 6.074], [3.168, 2.959, 12.696], [6.263, 7.434, 16.772], [4.805, 9.402, 8.999], [7.857, 9.764, 6.13], [9.812, 3.101, 9.596], [3.825, 5.384, 13.139], [8.753, 5.523, 8.001], [1.642, 5.239, 5.588], [0.556, 2.008, 9.964], [5.622, 3.816, 6.323], [9.032, 7.354, 6.167], [8.516, 5.862, 6.437], [9.073, 1.252, 11.801], [4.952, 2.414, 6.672], [9.615, 9.606, 13.648], [9.152, 8.893, 6.595], [4.192, 6.049, 6.166], [2.104, 0.169, 5.522], [2.278, 7.878, 5.481], [9.487, 4.816, 5.576], [2.234, 2.099, 9.987], [3.58, 7.938, 12.078], [5.515, 5.344, 6.839], [2.284, 7.912, 8.563], [5.3, 9.308, 10.574], [2.138, 6.531, 7.741], [2.01, 1.713, 7.71], [9.176, 0.02, 9.08], [2.823, 6.623, 12.773], [0.632, 6.56, 10.692], [7.242, 3.858, 12.046], [3.814, 0.082, 8.59], [1.738, 9.137, 7.666], [0.177, 5.446, 9.64], [9.111, 0.608, 13.283], [5.66, 6.748, 10.831], [0.114, 1.744, 11.516], [5.178, 8.069, 11.634], [0.465, 4.179, 6.001], [3.65, 2.209, 5.724], [5.936, 8.087, 13.092], [7.27, 10.078, 24.475], [2.022, 3.067, 24.492], [7.61, 8.264, 20.146], [2.022, 10.071, 24.48], [4.466, 6.564, 24.541], [2.412, 8.372, 20.52], [5.895, 3.067, 23.001], [9.71, 3.071, 24.538], [7.27, 3.074, 24.468], [0.65, 10.072, 23.008], [9.711, 6.574, 24.532], [1.651, 4.646, 18.772], [8.626, 9.966, 20.622], [9.026, 3.933, 20.231], [4.166, 0.12, 17.406], [2.651, 9.661, 13.683], [7.338, 4.81, 20.368], [2.022, 6.574, 24.491], [4.466, 3.062, 24.536], [0.652, 3.073, 23.017], [2.652, 4.675, 20.506], [0.949, 6.684, 20.749], [10.035, 4.822, 22.723], [4.964, 9.78, 19.04], [2.058, 8.319, 22.528], [3.196, 4.346, 16.07], [3.446, 10.229, 20.282], [4.6, 9.628, 14.287], [7.307, 8.321, 22.523], [10.477, 6.885, 18.99], [10.033, 8.323, 22.717], [1.299, 2.146, 16.233], [2.061, 4.824, 22.535], [8.565, 8.322, 24.105], [3.314, 1.314, 24.114], [7.45, 1.213, 20.357], [5.926, 6.59, 20.612], [7.308, 4.829, 22.519], [2.378, 1.459, 20.519], [4.465, 10.064, 24.539], [6.131, 9.941, 20.78], [9.711, 10.072, 24.531], [8.561, 1.322, 24.102], [7.305, 1.322, 22.517], [9.733, 5.306, 18.051], [8.565, 6.538, 20.304], [10.034, 1.325, 22.718], [4.778, 1.315, 22.717], [1.013, 3.101, 20.845], [6.461, 8.385, 18.215], [4.784, 4.818, 22.726], [3.314, 8.314, 24.114], [6.472, 2.998, 20.871], [3.145, 5.765, 17.366], [8.562, 4.822, 24.106], [10.223, 10.224, 19.313], [5.896, 10.068, 23.006], [9.203, 8.433, 18.773], [4.153, 5.491, 19.182], [3.505, 6.548, 21.109], [2.058, 1.327, 22.529], [4.782, 8.316, 22.723], [0.959, 10.138, 20.958], [7.272, 6.573, 24.485], [6.278, 8.543, 15.508], [0.652, 6.572, 23.014], [5.901, 6.568, 23.011], [3.317, 4.815, 24.119], [10.371, 3.332, 18.986], [3.622, 2.962, 20.453], [1.241, 8.646, 18.939], [1.328, 1.301, 18.83], [1.42, 6.815, 17.13], [6.233, 0.613, 16.652], [9.355, 10.246, 16.352], [9.674, 3.044, 16.997], [8.108, 0.246, 16.414], [9.208, 1.555, 19.387], [0.263, 3.878, 15.082], [2.224, 3.311, 14.793], [7.443, 6.359, 16.552], [6.426, 0.78, 18.644], [0.861, 7.826, 15.486], [2.025, 0.414, 16.987], [2.704, 1.306, 14.235], [9.875, 6.552, 14.933], [5.603, 8.737, 14.293], [3.062, 1.551, 12.918], [2.027, 9.523, 15.621], [10.361, 10.453, 17.258], [0.186, 2.963, 16.101], [2.3, 7.355, 14.109], [7.975, 4.895, 13.003], [6.419, 3.447, 17.491], [8.868, 6.683, 13.143], [5.739, 3.528, 12.667], [8.51, 8.58, 13.199], [9.756, 9.423, 15.302], [4.144, 7.919, 19.407], [6.153, 2.668, 16.534], [4.512, 6.629, 20.066], [9.09, 5.232, 16.197]]}, "structure_after_r2SCAN": {"cell_angstrom": [10.5, 10.5, 30.0], "elements": "Si O O Si O O O O O O O O O O Si O O O O Si O Si O Si O O O Si O O Si O Si Si O O O O O Si O O Si Si Si Si Si O O O O O O Si Si O O O Si Si Si Si O O O O O O Si Si O O O O Hf O O Hf Hf O O Hf O O O O O Hf Hf O O Hf Hf O O Hf O O O O O Hf O O O Hf Hf Hf O O Hf O O O Hf O O O O O O O O Hf O Hf Hf Hf Hf O O O O O O O O Hf Hf Hf Hf O O O O Sc B O O O O Sc O O Sc Sc O O B B O O B O O B Sc O O O O O B Sc", "tags": "100111110011010010000000101011011001100100010100000110010011110011111001221221222221111112221121211121212221121212221122112211212111221212221111111111111111111111111111111111", "positions_angstrom": [[5.607, 5.239, 10.066], [6.033, 1.217, 6.496], [3.886, 8.082, 8.812], [4.255, 3.926, 12.205], [0.596, 9.366, 12.802], [10.018, 6.761, 11.659], [0.144, 0.721, 9.074], [6.958, 4.497, 10.589], [4.447, 2.524, 8.222], [1.002, 2.716, 5.459], [3.292, 0.325, 11.92], [8.028, 2.47, 11.827], [8.086, 0.843, 8.181], [1.413, 7.775, 9.915], [3.244, 1.565, 8.752], [6.092, 9.52, 8.028], [1.91, 5.791, 11.512], [9.304, 9.105, 8.23], [6.905, 5.936, 6.224], [1.547, 9.244, 6.063], [5.449, 5.414, 8.475], [9.769, 4.477, 8.691], [0.288, 3.91, 7.591], [2.596, 6.413, 6.186], [4.406, 6.162, 16.474], [10.462, 9.365, 5.783], [8.706, 0.173, 10.612], [6.982, 0.121, 7.198], [6.244, 3.692, 18.029], [4.345, 4.374, 10.641], [2.14, 1.703, 6.074], [3.14, 2.781, 12.559], [5.842, 6.882, 16.557], [4.805, 9.402, 8.999], [7.857, 9.764, 6.13], [9.813, 3.117, 9.609], [3.863, 5.274, 13.048], [8.753, 5.523, 8.001], [1.642, 5.239, 5.588], [0.565, 2.027, 9.95], [5.622, 3.816, 6.323], [9.032, 7.354, 6.167], [8.516, 5.862, 6.437], [9.09, 1.281, 11.772], [4.952, 2.414, 6.672], [9.545, 9.515, 13.281], [9.152, 8.893, 6.595], [4.192, 6.049, 6.166], [2.104, 0.169, 5.522], [2.278, 7.878, 5.481], [9.487, 4.816, 5.576], [2.236, 2.113, 9.978], [3.564, 7.837, 11.987], [5.515, 5.344, 6.839], [2.284, 7.912, 8.563], [5.331, 9.27, 10.557], [2.138, 6.531, 7.741], [2.01, 1.713, 7.71], [9.191, 0.03, 9.061], [2.839, 6.46, 12.624], [0.693, 6.491, 10.653], [7.183, 3.803, 12.084], [3.814, 0.082, 8.59], [1.738, 9.137, 7.666], [0.188, 5.48, 9.547], [9.114, 0.581, 13.216], [5.644, 6.691, 10.793], [0.138, 1.789, 11.516], [5.161, 8.013, 11.569], [0.465, 4.179, 6.001], [3.65, 2.209, 5.724], [5.858, 7.973, 13.059], [6.725, 9.448, 24.148], [1.477, 2.437, 24.166], [7.001, 7.717, 19.913], [1.477, 9.441, 24.154], [3.92, 5.934, 24.215], [1.847, 7.707, 20.18], [5.349, 2.437, 22.674], [9.164, 2.441, 24.212], [6.724, 2.444, 24.142], [0.104, 9.442, 22.682], [9.166, 5.944, 24.206], [1.229, 3.918, 18.389], [8.071, 9.398, 20.379], [8.535, 3.511, 19.718], [3.605, -0.348, 17.19], [2.492, 9.463, 13.427], [6.782, 4.194, 20.027], [1.477, 5.944, 24.164], [3.92, 2.432, 24.21], [0.106, 2.443, 22.691], [2.12, 4.064, 20.182], [0.412, 5.945, 20.48], [9.49, 4.192, 22.396], [4.402, 9.172, 18.706], [1.513, 7.689, 22.202], [2.758, 3.769, 15.627], [2.867, 9.585, 19.944], [4.537, 9.593, 14.25], [6.761, 7.691, 22.197], [9.708, 6.258, 18.874], [9.488, 7.693, 22.39], [0.759, 1.65, 15.765], [1.516, 4.194, 22.209], [8.019, 7.692, 23.779], [2.769, 0.684, 23.787], [6.907, 0.588, 20.011], [5.381, 5.992, 20.329], [6.763, 4.199, 22.193], [1.85, 0.846, 20.214], [3.92, 9.434, 24.212], [5.55, 9.342, 20.465], [9.166, 9.442, 24.205], [8.016, 0.692, 23.776], [6.76, 0.692, 22.19], [9.397, 4.895, 17.544], [7.983, 5.982, 20.092], [9.488, 0.695, 22.392], [4.233, 0.685, 22.39], [0.466, 2.483, 20.534], [5.91, 7.727, 18.03], [4.238, 4.188, 22.399], [2.769, 7.684, 23.788], [5.986, 2.386, 20.515], [2.8, 5.098, 17.034], [8.016, 4.192, 23.779], [9.644, 9.608, 19.021], [5.351, 9.438, 22.68], [8.542, 7.879, 18.524], [3.692, 4.842, 18.921], [2.961, 5.938, 20.8], [1.513, 0.696, 22.202], [4.237, 7.686, 22.397], [0.41, 9.528, 20.618], [6.726, 5.943, 24.158], [5.86, 8.183, 15.484], [0.107, 5.942, 22.687], [5.355, 5.938, 22.684], [2.772, 4.185, 23.792], [9.923, 2.71, 18.625], [3.094, 2.337, 20.216], [0.556, 7.886, 18.684], [0.792, 0.788, 18.512], [1.371, 6.328, 16.655], [5.819, -0.012, 16.25], [9.0, 9.748, 15.983], [9.188, 2.435, 16.711], [7.734, -0.312, 16.006], [8.679, 0.973, 19.114], [-0.315, 3.468, 14.802], [1.66, 2.896, 14.378], [7.073, 5.923, 16.227], [5.967, 0.074, 18.281], [0.687, 7.492, 15.287], [1.584, 0.067, 16.706], [2.456, 1.047, 13.918], [9.59, 6.385, 14.693], [5.404, 8.561, 14.234], [3.042, 1.356, 12.699], [1.768, 9.251, 15.289], [9.934, 9.815, 16.985], [-0.361, 2.476, 15.763], [2.114, 7.187, 13.834], [7.818, 4.812, 13.142], [5.992, 2.872, 17.11], [8.629, 6.681, 12.952], [5.697, 3.358, 12.621], [8.426, 8.597, 12.648], [9.573, 9.112, 14.878], [3.573, 7.287, 19.066], [5.751, 2.055, 16.183], [3.977, 6.011, 19.766], [8.72, 4.916, 15.669]]}, "run_times": ["melt and quench of 2 cells with the learned potential PET-MAD, 64 runs (174 atoms): 3,039 to 5,379 s each on 4 vCPUs (AMD EPYC).", "r²SCAN relaxation, 127 runs (174 atoms): 98 to 826 s each on 16 vCPUs (AMD EPYC, Intel Xeon).", "HSE06 single point, 4 runs (174 atoms): 584 to 919 s each on 16 vCPUs (AMD EPYC, Intel Xeon)."]}